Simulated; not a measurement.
{"formula": "MgFeV(P2O7)2", "space_group": "P1", "property": "band gap", "method": {"name": "HSE06, without phonons or spin–orbit coupling", "program": "dft", "known_error": "In our tests on 44 magnetic insulators of 3d metals, HSE06 missed the measured gap, mostly an edge of absorption, by 0.7 eV on average, and was usually too wide."}, "notes": ["The least direct gap is taken within one spin.", "HSE06 can hold up moments and open a false gap in a compound that is really a metal, as many with one d electron or a mixed valence are.", "Coordinates of k are in the reciprocal axes of the conventional cell.", "The remaining notes are on the crystal's structure and ground state.", "r²SCAN+U can choose the wrong magnetic order, or give one to a crystal that really has none."], "caution": "The crystal's structure or ground state is in some doubt; see the notes after the results.", "values": {"band_gap_eV": 2.44, "gap_type": "indirect, but nearly direct", "valence_top_at": "zone-boundary point k = (0.5, 0, −0.5)", "conduction_bottom_at": "Γ", "least_direct_gap_eV": 2.45, "least_direct_gap_at": "zone-boundary point k = (−0.5, 0.5, 0.5)", "sizes_of_the_largest_moments_within_atomic_spheres_μB": {"Fe": 3.99, "V": 1.55, "O": 0.11}}, "structure": {"cell": {"a": 4.916, "b": 6.769, "c": 8.079, "alpha": 93.91, "beta": 92.62, "gamma": 105.58}, "sites": [["Mg", "1a", -0.0154, 0.0006, 0.0021], ["Fe", "1a", 0.7456, 0.4897, 0.167], ["V", "1a", 0.8001, 0.0647, 0.6184], ["P", "1a", 0.1629, 0.2612, 0.3144], ["P", "1a", 0.2011, 0.8564, 0.4038], ["P", "1a", 0.411, 0.3142, 0.8084], ["P", "1a", 0.4507, 0.7447, 0.9122], ["O", "1a", 0.0217, 0.2739, 0.4727], ["O", "1a", 0.0386, 0.8854, 0.5531], ["O", "1a", 0.0689, 0.6561, 0.2994], ["O", "1a", 0.1046, 0.1817, 0.807], ["O", "1a", 0.1708, 0.0246, 0.2708], ["O", "1a", 0.1747, 0.7821, 0.9522], ["O", "1a", 0.3929, 0.5426, 0.7886], ["O", "1a", 0.4648, 0.3964, 0.3187], ["O", "1a", 0.5146, 0.8975, 0.4448], ["O", "1a", 0.5466, 0.3085, 0.9801], ["O", "1a", 0.5737, 0.259, 0.6681], ["O", "1a", 0.6369, 0.7233, 0.0668], ["O", "1a", 0.645, 0.9147, 0.825], ["O", "1a", 0.9812, 0.2751, 0.1564]], "relaxed_in": "r²SCAN+U (U = 2.5 eV on Fe and 1 eV on V)", "starting_structure": "a calculated one from the Alexandria database"}, "ground_state": {"method": "r²SCAN+U", "program": "dft", "energy_above_hull_meV_per_atom": 30, "band_gap_eV": 1.2, "magnetic_order": "ferrimagnetic", "kind_of_order_is_decided_in_this_method": false}, "notes_on_the_results": {"notes": ["Both edges belong to the minority spin.", "The remaining notes are on the crystal's structure and ground state.", "The magnetic order is undecided, since the lowest states are too close to rank with confidence."]}, "run_times": {"this_property": ["HSE06 single point with band energies (21 atoms, 30 k-points, bands at 8 k-points, spin-polarised): 98 s on 16 vCPUs (AMD EPYC)."]}}